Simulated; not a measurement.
{"formula": "RbYO2", "space_group": "R-3m", "property": "point defect", "of": {"defect": "interstitial Rb"}, "method": {"name": "HSE06 supercell at one k-point, with the atoms held where r²SCAN left them after a search in PBEsol, and corrected for its size", "program": "VASP 6.6.1, with our DFT code for the band gap and the permittivities, and pydefect 0.10.1 for the correction"}, "notes": ["Charges from +1 to −1 were calculated, in a supercell of 48 atoms whose images lie 9.7 Å apart. There, at one mean-value k-point, away from Γ, VASP relaxed six defect structures with PBEsol, and then, with r²SCAN, the best at each charge that the defect held. A relaxation stops, often at its first step in the second functional, once it is predicted to gain under 4 meV more in the first or 8 meV in the second, and that gain is counted. One that runs out of steps may have up to 50 meV left. The size correction (after Kumagai and Oba) uses a static permittivity of 9.9 to 16.1 by axis.", "Only its likeliest places were calculated, so a lower one may have been missed. Only the nearest neighbours are listed, so longer bonds may be left out.", "The remaining notes are on the crystal's structure and ground state.", "The gap in r²SCAN is typically 20 to 30% too narrow, by our tests."], "caution": "Some of these results are doubtful; see the notes after them.", "structure": {"cell": {"a": 3.482, "c": 19.517}, "sites": [["Rb", "3a", 0, 0, 0], ["Y", "3b", 0, 0, 0.5], ["O", "6c", 0, 0, 0.2253]], "relaxed_in": "r²SCAN", "starting_structure": "a calculated one from the Materials Project"}, "values": {"host_band_gap_eV": 5.16, "stable_charges": [1, 0], "further_charges_may_be_stable": true, "transition_levels": [{"charges": "+1/0", "above_valence_band_eV": null, "below_conduction_band_eV": null}]}, "ground_state": {"method": "r²SCAN", "program": "our DFT code", "energy_above_hull_meV_per_atom": 0, "magnetic_order": "none"}, "notes_on_the_results": {"notes": ["VASP then ran HSE06 on three of the defect's structures and on the perfect cell, with the atoms held. Those are the states that were stable in r²SCAN or might become so, and the hybrid hasn't tested any other charge. The valence-band top is the perfect cell's highest level, moved by r²SCAN's step from its k-point to the true top, and the gap of 5.2 eV is HSE06's by our DFT code.", "A carrier is widely spread in the hybrid. In so small a cell its exchange with itself and the size correction then make its level too deep, so that isn't settled.", "As the Fermi level rises through the gap, the defect's charge goes from +1 to 0. (+1/0) isn't settled, and came out 5.08 eV above the valence-band top and 0.08 eV below the conduction-band bottom. No negative state was found to be stable in the gap (but no starting structure put a second electron into the first one's distortion).", "Counting from the valence-band top, the study from r²SCAN's energies, in the same gap, has (+1/0) at 4.89 eV. That study's energy at a charge of 0 isn't plain r²SCAN's, whose self-interaction tends to spread a carrier. The trapped electron's energy is taken from its orbital, as calculated in the same structure without that carrier. Not all of that study's levels are settled.", "At a charge of +1, it has 4 O at 2.57 to 2.69 Å, 3 Rb at 2.81 Å and 1 Y at 2.96 Å, and 2 Rb atoms have moved 0.7 to 0.9 Å away from it. At a charge of 0, with one unpaired electron, it has 4 O at 2.56 to 2.70 Å, 3 Rb at 2.79 Å and 1 Y at 2.96 Å, and 3 Rb atoms have moved 0.6 to 0.8 Å away from it.", "At a charge of 0 a carrier has a wide orbital, which in so small a cell gains up to 0.16 eV too much by exchange with itself, so it may be bound that much less.", "HSE06 often makes so wide a gap too narrow, by a few tenths of an eV or, in the widest, by over 2 eV, so levels may lie further from one edge or both than is given, and one just inside the true gap may be missed.", "Another form of this crystal is 2 meV per atom lower, so this one may be unstable to a distortion that this supercell can't hold."], "on_the_method": {"known_error": "This sort of defect wasn't checked systematically, but donors' levels deeper than 0.1 eV were 0.3 eV from measured ones on average, and anion vacancies' 0.5 eV."}}, "run_times": {"this_property": ["Our DFT code, r²SCAN single point (4 atoms, 196 k-points): 5 s on 4 vCPUs (AMD EPYC).", "Our DFT code, HSE06 single point with band energies (4 atoms, 81 k-points, bands at 2 k-points): 13 s on 16 vCPUs (AMD EPYC).", "Our DFT code, r²SCAN single point with band energies (4 atoms, 432 k-points, bands at 4 k-points): 6 s on 4 vCPUs (AMD EPYC).", "Our DFT code, r²SCAN DFPT Γ-point phonons, permittivity and Born charges with their ground state (4 atoms, 196 k-points, further k-points of its own for the field's response): 11 s on 4 vCPUs (AMD EPYC 9R45).", "pydefect, finite-size charge corrections, 10 runs: 2 to 3 s each on 4 vCPUs, summing to 21 s.", "Its runs, timed or not, include those on the perfect crystal, and the semilocal search for the defect's structures."]}}